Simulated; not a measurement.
{"formula": "Pd2AsTe", "space_group": "P2_1/c", "property": "plasma frequency and Fermi velocity", "method": {"name": "r²SCAN", "program": "The DFT code and BoltzTraP2 26.3.1", "known_error": "In our tests on 28 metals, its plasma frequencies missed the measured ones by 13% in the median and were mostly too high, most of all in the magnets Fe and FeSn, at 1.7 and 2.6 times the measured."}, "notes": ["BoltzTraP2 interpolated the bands from 10706 irreducible k-points. The sums over the Fermi surface are at 300 K, without spin–orbit coupling. The plasma frequency is Drude's, unscreened. All electrons are taken to have one mean free path λ, which isn't calculated. Correlations that make electrons heavier are left out."], "caution": "The crystal's structure or ground state is in some doubt; see the notes after the results.", "structure": {"cell": {"a": 8.248, "b": 6.546, "c": 5.889, "beta": 97.22}, "sites": [["Pd", "4e", 0.107, 0.2041, 0.0101], ["Pd", "4e", 0.3191, 0.7188, 0.5708], ["As", "4e", 0.106, 0.5774, 0.8205], ["Te", "4e", 0.3659, 0.0813, 0.7766]], "relaxed_in": "r²SCAN", "starting_structure": "a calculated one from the Alexandria database"}, "values": {"plasma_frequency_eV": 3.23, "rms_fermi_velocity_1e5_m_per_s": 4.0, "resistivity_times_mean_free_path_1e-16_ohm_m2": 20.3, "lowest_plasma_frequency_eV": 2.48, "highest_plasma_frequency_eV": 4.06, "resistivity_times_mean_free_path_along_best_axis_1e-16_ohm_m2": 13.9, "resistivity_times_mean_free_path_along_worst_axis_1e-16_ohm_m2": 30.7}, "ground_state": {"method": "r²SCAN", "program": "dft", "energy_above_hull_meV_per_atom": 48, "magnetic_order": "none"}, "notes_on_the_results": {"notes": ["The plasma frequency is 4.06 eV at 9° from [101], 2.95 along b and 2.48 at 10° from [10−1], with a root mean square of 3.23. On their own k-mesh, these sums have 0.49 states per eV and atom at the Fermi level.", "The resistivity times λ is 13.9 × 10⁻¹⁶ Ω m² at 9° from [101], 23.0 along b and 30.7 at 10° from [10−1], with a harmonic mean of 20.3.", "The remaining notes are on the crystal's structure and ground state.", "Learned potentials relaxed some other structures of this formula and put them higher, and DFT didn't calculate them, so one may still be lower."]}, "run_times": {"this_property": ["r²SCAN single point with band energies, 7 runs (16 atoms, 144 k-points): from 62 s (bands at 74 k-points) to 3.8 min (bands at 320 k-points) on 4 vCPUs, summing to 15 min.", "r²SCAN single point with band energies, 18 runs (16 atoms, 144 k-points): from 46 s (bands at 513 k-points) to 2.1 min (bands at 824 k-points) on 16 vCPUs, summing to 21 min.", "r²SCAN single point with band energies, 3 runs (16 atoms, 144 k-points, bands at 744 k-points): 5 s each on one H100 GPU, summing to 14 s.", "BoltzTraP2, band interpolation and Boltzmann transport, 4 runs (16 atoms, 8 bands): from 3 s (74 irreducible k-points) to 21 s (1,410 irreducible k-points) on 4 vCPUs (Intel Xeon), summing to 34 s.", "BoltzTraP2, band interpolation and Boltzmann transport, 2 runs (16 atoms, 8 bands): 34 s (3,720 irreducible k-points) and 4.3 min (10,706 irreducible k-points) on 32 vCPUs (AMD EPYC).", "Together these used 9.3 vCPU-hours and 14 s of an H100."]}}